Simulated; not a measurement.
{"material": "amorphous La₂O₃", "defect": "P in place of O", "method": "These results are calculated by density functional theory, in the hybrid HSE06 unless a key names another functional. The film is modelled by 6 periodic cells, with no surface, which were chosen from 9 for a low energy and a wide gap. First the learned potential PET-MAD-S 1.6 quenched them from the melt at about 400 K/ps, with springs to keep hot anions from pairing. r²SCAN then aged each by keeping whichever of over 100 local disturbances lowered it, and r²SCAN+rVV10 relaxed it to zero stress. Plain r²SCAN then relaxed its atoms once more. Each site is a random O atom of a cell. The film only relaxes about the defect, and isn't melted or annealed with it, so an impurity that was there during growth may be bonded otherwise. Our plane-wave PAW DFT code relaxed each charge at fixed volume and spin, first in r²SCAN (500 eV) from distorted starts and from the neighbouring charges' structures, and then in HSE06 (450 eV) from the best of those, at Γ. Spin–orbit coupling and zero-point motion are left out. Charged cells have Kumagai and Oba's correction, and vertical levels that of Gake et al., both in our own code, with the film's dielectric constants from perturbation theory in r²SCAN, at Γ in one to three of its cells.", "known_error": "In our tests, mostly on vacancies, H and main-group guests in oxides and nitrides, a site's thermodynamic level in HSE06 moved by 0.05 eV in VASP at the same structures (root mean square), by 0.2 in a cell four times as large, and by 0.2 with 60% more starts, which moved a mean of six sites by 0.1. Most hardly moved, and a few by 1 eV or more. Those starts moved HSE06's vertical levels by 0.4 eV, and formation energies in both HSE06 and r²SCAN by 0.2, apart from two sites in Si₃N₄. Where we compared them, HSE06's gaps of such cells lay from about 1.5 eV under measured ones (SiO₂ and AlN) to about 1 over (Nb₂O₅), so whether a level near an edge is in a real film's gap isn't settled.", "check_against_measurements": "In HSE06, eleven vertical levels in amorphous oxides were 0.9 eV from measured absorption, photoemission and detrapping energies (root mean square), which misses our bar of 0.6, though an absorption also has the attraction that these leave out. The error in a change was 1.2 eV, against 2.1 for predicting none. HSE06's thermodynamic levels in two silicate glasses failed against redox potentials in melts: under 80% of pairs were in order, and changes were worse than predicting none. A melt compensates each charge and these cells don't, and the errors follow the defect's charge, by about 1 eV for each unit.", "definitions": "A level is the Fermi level at which two relaxed charges are equal in energy, whatever barrier lies between them. A vertical level keeps the atoms of its first charge, and has no attraction between electron and hole. Each method's edges are its own highest filled and lowest empty levels of the same cell with nothing added. They can be tail states, and they and the film's own traps can lie on the miscoordinated atoms that a fast quench leaves. U is the level at which a charge gains an electron less that at which it loses one. It is given only at sites where every carrier is on or beside the defect, so its mean needn't be the difference of the mean levels. A carrier counts as spread if under about half of it lies in a sphere of 15 atoms' volume. So small a cell can't hold a shallow, hydrogen-like state. A state with no unpaired electron is spin-restricted. Each method has its own state of each charge, which is the lowest that it found, except that one with a spread carrier has to be 0.7 eV lower to count, and one with a carrier trapped elsewhere 0.5 eV. Charges that weren't tried can be lower, as the film itself can trap further carriers. A bond is any contact within 0.45 Å of the covalent radii's sum that no third atom bridges at over 80°. Formation energies have the Fermi level at the method's own valence edge, and exchange atoms with black P and O₂ molecules. They leave out what the glass itself gained, where undoing the defect shows a gain. An atom's spin or share is that in its Voronoi cell.", "charges_tried": ["+1", "0", "−1"], "site": "4 of 6", "place_angstrom": [11.78, 2.26, 10.63], "bonds_of_the_O_that_was_there_in_r2scan": "La at 2.34, La at 2.37, La at 2.46, La at 2.99 Å", "the_host_cells_atoms_by_number_of_bonds_in_r2scan": {"La": {"5": 1, "6": 29, "7": 12}, "O": {"3": 2, "4": 48, "5": 13}}, "structure_before_relaxing_made_from_the_r2scan_host": {"lattice_angstrom": [[11.757, 0.444, 0.135], [0.454, 12.668, -0.64], [0.139, -0.635, 12.331]], "positions_angstrom": {"La1": [8.71, 5.43, 1.19], "La2": [9.55, 11.95, 7.87], "La3": [7.86, 2.36, 2.75], "La4": [1.95, 3.36, 6.98], "La5": [11.93, 8.4, 2.04], "La6": [4.25, 1.99, 0.21], "La7": [7.84, 1.66, 11.31], "La8": [10.74, 0.7, 5.07], "La9": [5.92, 7.7, 11.26], "La10": [7.96, 8.59, 8.49], "La11": [1.58, 0.22, 9.69], "La12": [5.89, 8.88, 5.01], "La13": [4.77, 3.44, 4.09], "La14": [8.48, 4.96, 9.33], "La15": [11.64, 6.86, 7.69], "La16": [9.58, 9.23, 5.08], "La17": [0.75, 4.05, 10.49], "La18": [1.77, 1.39, 3.23], "La19": [6.97, 2.6, 7.31], "La20": [8.02, 5.66, 5.15], "La21": [7.64, 12.29, 4.85], "La22": [10.27, 7.35, 11.23], "La23": [2.16, 4.77, 1.53], "La24": [5.25, -0.96, 9.1], "La25": [11.74, 10.65, 10.45], "La26": [5.3, 6.48, 2.18], "La27": [1.14, 10.42, 6.13], "La28": [3.4, 10.69, 11.77], "La29": [4.45, 4.34, 10.56], "La30": [5.99, 12.09, 1.92], "La31": [3.02, 10.23, 2.89], "La32": [3.41, 8.79, 8.27], "La33": [8.03, 10.83, 11.3], "La34": [2.44, 7.03, 4.78], "La35": [10.4, 11.67, 1.53], "La36": [8.1, 8.89, 1.88], "La37": [10.56, 2.59, 7.92], "La38": [-0.41, 4.47, 4.18], "La39": [3.42, 0.09, 6.18], "La40": [2.16, 7.85, -0.99], "La41": [11.33, 1.46, 12.9], "La42": [5.42, 6.02, 7.64], "O43": [1.22, 5.28, 5.9], "O44": [2.26, 9.37, 10.19], "O45": [12.27, 3.6, 2.28], "O46": [11.42, 0.79, 2.72], "O47": [8.13, 8.54, 11.21], "O48": [9.83, 7.42, 1.35], "O49": [8.14, 11.16, 1.25], "O50": [3.04, 2.19, 5.17], "O51": [7.15, 7.37, 3.6], "O52": [9.23, 4.46, 3.45], "O53": [9.61, 6.99, 8.87], "O54": [2.68, 3.68, -0.59], "O55": [0.21, 11.49, 8.22], "O56": [11.57, 2.82, 5.55], "O57": [4.14, 5.89, 12.44], "O58": [7.67, 10.12, 3.98], "O59": [8.8, 4.18, 7.06], "O60": [3.45, 11.12, 7.32], "O61": [9.78, 4.99, 11.3], "O62": [6.14, 4.03, 8.84], "O63": [3.19, -0.22, 2.12], "O64": [0.87, 6.11, 3.08], "O65": [4.05, 6.95, 9.64], "O66": [11.14, 9.86, 0.01], "O67": [1.39, 9.01, 4.0], "O68": [4.2, 7.62, 6.37], "O69": [7.09, 7.39, 6.56], "O70": [13.69, 14.31, 7.12], "O71": [5.5, 10.52, 0.1], "O72": [5.76, 9.51, 9.17], "O73": [6.49, 4.34, 2.66], "O74": [6.12, 1.35, 4.09], "O75": [7.22, -0.28, 10.12], "O76": [0.99, 5.61, 12.44], "O77": [6.4, 1.03, 0.96], "O78": [5.87, 2.76, 11.55], "O79": [8.88, 1.02, 6.71], "O80": [3.78, -0.25, 10.81], "O81": [12.29, 7.08, 9.96], "O82": [5.61, 0.5, 7.2], "O83": [6.84, 6.63, 9.42], "O84": [1.34, 8.31, 6.98], "O85": [6.98, 7.05, 0.62], "O86": [3.42, 2.74, 2.22], "O87": [8.81, 0.43, 3.86], "O88": [9.71, -0.54, 12.38], "O89": [10.12, 6.95, 5.48], "O90": [10.69, 11.2, 5.74], "O91": [6.01, 4.39, 5.95], "O92": [0.95, -0.69, 11.87], "O93": [3.63, 5.39, 3.43], "O94": [8.66, 2.35, 9.26], "O95": [4.29, 8.31, 3.43], "O96": [7.96, 10.53, 6.83], "O97": [9.0, 3.03, 0.78], "O98": [5.02, 11.23, 4.12], "O99": [2.27, 9.46, 0.83], "O100": [10.22, 9.7, 2.94], "O101": [9.67, 10.15, 9.38], "O102": [11.62, 4.51, 8.41], "O103": [2.73, 4.11, 9.02], "O104": [1.92, 11.98, 4.32], "P105": [11.78, 2.26, 10.63]}}, "gap_in_hse06_ev": 4.81, "gap_in_r2scan_ev": 3.78, "levels": [{"charges": "+1/0", "above_valence_edge_in_hse06_ev": 3.04, "below_conduction_edge_in_hse06_ev": 1.77, "above_valence_edge_in_r2scan_ev": 2.16}, {"charges": "0/−1", "above_valence_edge_in_hse06_ev": 2.36, "below_conduction_edge_in_hse06_ev": 2.46, "above_valence_edge_in_r2scan_ev": 1.61}, {"charges": "+1/−1", "above_valence_edge_in_hse06_ev": 2.7, "below_conduction_edge_in_hse06_ev": 2.11, "above_valence_edge_in_r2scan_ev": 1.89}], "vertical_levels": [{"from_charge": "0", "to_charge": "+1", "above_valence_edge_in_hse06_ev": 0.78, "below_conduction_edge_in_hse06_ev": 4.03}, {"from_charge": "0", "to_charge": "−1", "above_valence_edge_in_hse06_ev": 3.19, "below_conduction_edge_in_hse06_ev": 1.62}, {"from_charge": "−1", "to_charge": "0", "above_valence_edge_in_hse06_ev": 1.54, "below_conduction_edge_in_hse06_ev": 3.27}], "u_by_charge_in_hse06_ev": {"0": -0.69}, "states_in_hse06": [{"charge": "+1", "unpaired_electrons": 0, "carriers": "on or beside the defect", "lowest_of_the_charges_tried_at_fermi_levels": "below 2.70 eV", "formation_energy_in_r2scan_ev": 2.48, "correction_included_in_hse06_ev": 0.11, "bonds_of_the_added_P": "O at 1.73, La at 3.03, La at 3.22, La at 3.25, La at 3.42 Å", "new_bonds_between_anions": ["O94–P105 at 1.73 Å"], "other_minima": [{"uncorrected_energy_over_this_in_hse06_ev": 0.11, "unpaired_electrons": 0}], "unpaired_electrons_tried_in_either_method": [0, 2], "starts": {"HSE06": 2, "r²SCAN": 18}, "largest_force_ev_per_angstrom": 0.013, "relaxed_positions_of_atoms_that_moved_over_0.15_angstrom": {"La2": [9.73, 11.94, 7.93], "La3": [7.93, 2.46, 2.94], "La6": [4.12, 1.97, 0.11], "La7": [7.75, 1.62, 11.48], "La8": [10.83, 0.59, 5.07], "La11": [1.61, -0.04, 9.48], "La19": [6.77, 2.65, 7.22], "La27": [1.18, 10.26, 6.06], "La35": [10.3, 11.58, 1.66], "La37": [10.41, 2.8, 7.51], "La41": [11.23, 1.34, 13.11], "O55": [0.41, 11.1, 8.18], "O59": [8.63, 4.19, 7.06], "O70": [13.93, 14.3, 7.12], "O77": [6.29, 0.99, 0.86], "O79": [8.78, 1.08, 6.87], "O84": [1.39, 8.17, 6.9], "O88": [9.69, -0.66, 12.63], "O92": [0.9, -0.53, 11.79], "O94": [9.12, 2.66, 9.67], "O97": [8.93, 3.01, 0.92], "P105": [10.52, 1.8, 10.2]}}, {"charge": "0", "unpaired_electrons": 1, "carriers": "on or beside the defect", "formation_energy_in_r2scan_ev": 4.64, "bonds_of_the_added_P": "La at 3.01, La at 3.05, La at 3.10, La at 3.11, La at 3.15, La at 3.22 Å", "atoms_with_most_spin": [{"atom": "P105", "spin": 0.75}], "unpaired_electrons_tried_in_either_method": [1], "starts": {"HSE06": 1, "r²SCAN": 23}, "largest_force_ev_per_angstrom": 0.039, "relaxed_positions_of_atoms_that_moved_over_0.15_angstrom": {"La2": [9.76, 12.01, 7.95], "La4": [2.43, 3.5, 7.22], "La7": [7.72, 1.88, 11.22], "La8": [10.82, 0.56, 5.08], "La11": [1.75, -0.06, 9.58], "La14": [8.77, 5.16, 9.22], "La15": [12.0, 6.84, 8.04], "La16": [9.56, 9.12, 5.19], "La17": [0.43, 3.92, 10.66], "La19": [6.63, 2.75, 7.31], "La20": [7.97, 5.71, 4.96], "La22": [10.2, 7.49, 11.31], "La24": [5.45, -0.93, 9.06], "La25": [11.84, 10.5, 10.54], "La27": [1.18, 10.25, 6.12], "La29": [4.12, 4.37, 10.45], "La33": [8.16, 10.98, 11.38], "La35": [10.35, 11.55, 1.71], "La37": [10.3, 2.9, 7.4], "La41": [11.25, 1.22, 13.09], "La42": [5.53, 6.12, 7.54], "O43": [1.32, 5.18, 6.02], "O44": [2.45, 9.42, 10.23], "O46": [11.52, 0.63, 2.8], "O51": [7.04, 7.42, 3.5], "O53": [9.8, 7.23, 8.78], "O54": [2.42, 3.6, -0.74], "O55": [0.45, 11.16, 8.23], "O57": [3.98, 5.72, 12.46], "O58": [7.74, 10.1, 4.14], "O59": [8.59, 4.3, 6.9], "O62": [4.64, 3.92, 8.15], "O66": [11.01, 9.85, 0.21], "O69": [7.28, 7.59, 6.44], "O70": [14.4, 14.48, 7.38], "O75": [7.31, -0.14, 10.18], "O78": [5.6, 2.81, 11.39], "O79": [8.81, 1.09, 6.85], "O81": [12.16, 7.92, 10.12], "O83": [6.95, 6.58, 9.32], "O84": [1.53, 8.17, 6.94], "O88": [9.8, -0.67, 12.66], "O89": [10.11, 6.85, 5.16], "O91": [6.0, 4.53, 5.77], "O94": [7.7, 3.06, 9.25], "O96": [7.94, 10.74, 7.01], "O100": [10.19, 9.57, 3.07], "O101": [9.71, 10.31, 9.53], "O102": [11.14, 4.62, 8.65], "O103": [1.99, 4.83, 9.29], "P105": [10.74, 1.7, 10.12]}}, {"charge": "−1", "unpaired_electrons": 0, "lowest_of_the_charges_tried_at_fermi_levels": "above 2.70 eV", "formation_energy_in_r2scan_ev": 6.25, "correction_included_in_hse06_ev": 0.01, "bonds_of_the_added_P": "La at 2.93, La at 3.00, La at 3.03, La at 3.04, La at 3.10, La at 3.15 Å", "unpaired_electrons_tried_in_either_method": [0], "starts": {"HSE06": 1, "r²SCAN": 11}, "largest_force_ev_per_angstrom": 0.037, "relaxed_positions_of_atoms_that_moved_over_0.15_angstrom": {"La2": [9.84, 12.03, 8.0], "La4": [2.38, 3.5, 7.23], "La7": [7.76, 1.96, 11.15], "La10": [8.04, 8.75, 8.49], "La11": [1.65, -0.06, 9.59], "La14": [8.78, 5.16, 9.2], "La15": [11.99, 6.87, 8.02], "La16": [9.55, 9.13, 5.21], "La17": [0.38, 3.9, 10.63], "La19": [6.62, 2.77, 7.28], "La20": [7.98, 5.71, 4.97], "La21": [7.74, 12.33, 5.0], "La22": [10.17, 7.51, 11.31], "La24": [5.44, -0.9, 9.08], "La25": [11.86, 10.47, 10.57], "La27": [1.2, 10.24, 6.08], "La29": [4.13, 4.32, 10.44], "La33": [8.19, 11.03, 11.4], "La35": [10.36, 11.56, 1.75], "La37": [10.36, 2.9, 7.44], "La41": [11.23, 1.22, 13.02], "La42": [5.52, 6.12, 7.57], "O43": [1.32, 5.19, 6.01], "O44": [2.48, 9.38, 10.25], "O46": [11.5, 0.64, 2.82], "O47": [8.1, 8.68, 11.12], "O53": [9.79, 7.27, 8.77], "O54": [2.42, 3.58, -0.74], "O55": [0.51, 11.02, 8.22], "O57": [4.0, 5.71, 12.43], "O58": [7.74, 10.11, 4.15], "O59": [8.6, 4.27, 6.91], "O62": [4.57, 3.92, 8.09], "O66": [10.98, 9.86, 0.23], "O69": [7.3, 7.62, 6.44], "O70": [14.35, 14.45, 7.36], "O71": [5.39, 10.38, 0.25], "O75": [7.31, -0.09, 10.2], "O78": [5.59, 2.8, 11.46], "O79": [8.81, 1.1, 6.9], "O81": [12.15, 7.93, 10.12], "O83": [6.98, 6.62, 9.31], "O84": [1.56, 8.16, 6.91], "O88": [9.8, -0.66, 12.71], "O89": [10.12, 6.86, 5.2], "O91": [6.01, 4.55, 5.77], "O94": [7.44, 3.25, 9.28], "O96": [7.96, 10.77, 7.03], "O100": [10.19, 9.55, 3.09], "O101": [9.72, 10.33, 9.57], "O102": [11.17, 4.69, 8.59], "O103": [1.99, 4.83, 9.3], "P105": [10.72, 1.75, 10.11]}}]}